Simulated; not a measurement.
{"formula": "Pt2NiSn", "space_group": "P4/mmm", "property": "relaxed structure and formation energy", "method": {"name": "r²SCAN", "program": "our DFT code", "known_error": "On magnetic metals in our tests, it missed measured formation enthalpies by 0.08 eV per atom and volumes by 2% on average. Its competing phases and elements may have used one too. Put on one zero, their energies agreed within 0.13 meV per atom in nine of ten, but about one magnetic run in fifty ended in another state."}, "notes": ["A learned potential took the relaxation's first steps, and DFT finished it. No distortion of lower symmetry was looked for, except any that an order of spins or orbitals brings, so the crystal may be unstable against one.", "The values with spin–orbit coupling rest on a further run, with no atom moved and the spins started along c. All the others leave it out. In our tests on six compounds, our DFT code and VASP differed by 0.01 eV per atom on average in the coupling's effect on the formation energy.", "The hull is built from a list of measured and predicted phases of these elements, in the same method. Most of those were relaxed by a learned potential and then loosely by DFT, which in a few left the potential's cell as it was.", "In our tests the cohesive energies of 22 transition metals missed by 0.4 eV per atom on average, and a compound carries its elements' errors in proportion.", "The states at the Fermi level are averaged over about 0.1 eV.", "The formation energy is relative to fcc Pt, ferromagnetic fcc Ni and grey Sn.", "Our list of phases has no other structure of this formula, so none was compared.", "r²SCAN puts grey tin, the reference for Sn, about 0.1 eV per atom too far below white tin, the metal (against the real difference in Mehl et al., arXiv:2010.07168). So a metal's formation energy can be about 0.1 eV too high for each Sn atom, as our fit to measured intermetallics also finds, with a wide scatter. That changes its energy above the hull only where elemental Sn is a competing phase."], "caution": "Some of these results are doubtful; see the notes after them.", "values": {"formation_energy_eV_per_atom": -0.349, "energy_above_hull_meV_per_atom": 20, "cohesive_energy_eV_per_atom": 5.17, "band_gap_eV": 0.0, "states_at_fermi_level_per_eV_per_atom": 0.25, "unenhanced_sommerfeld_coefficient_mJ_per_K2_per_mol_of_atoms": 0.59, "density_g_per_cm3": 15.52, "volume_Å3_per_atom": 15.18, "magnetic_order": "antiferromagnetic", "kind_of_order_is_decided_in_this_method": true, "net_moment_μB_per_formula_unit": 0.0, "formation_energy_with_spin_orbit_eV_per_atom": -0.322, "band_gap_with_spin_orbit_eV": 0.0, "states_at_fermi_level_with_spin_orbit_per_eV_per_atom": 0.25, "dimensions_of_bonding": 3, "is_polar": false, "nearest_neighbours_Å": {"Pt–Ni": 2.77, "Pt–Sn": 2.77}, "neighbours": {"Pt": "4 Ni at 2.77 Å, 4 Sn at 2.77 Å and 4 Pt at 2.79 Å [cuboctahedron]", "Ni": "8 Pt at 2.77 Å and 4 Sn at 2.79 Å [cuboctahedron]", "Sn": "8 Pt at 2.77 Å and 4 Ni at 2.79 Å [cuboctahedron]"}, "shortest_distances_of_other_pairs_Å": {"Ni–Ni": 3.9, "Sn–Sn": 3.9}, "lowest_mixture_of_other_formulas": [{"formula": "NiPt", "space_group": "P4/mmm", "share_of_atoms": 0.5, "formation_energy_eV_per_atom": -0.132, "structure_is_from": "the Materials Project"}, {"formula": "PtSn", "space_group": "P6_3/mmc", "share_of_atoms": 0.5, "formation_energy_eV_per_atom": -0.607, "structure_is_from": "the Materials Project"}], "energy_above_that_mixture_meV_per_atom": 20}, "structure": {"cell": {"a": 3.947, "c": 3.898}, "sites": [["Pt", "2e", 0, 0.5, 0.5], ["Ni", "1a", 0, 0, 0], ["Sn", "1c", 0.5, 0.5, 0]], "relaxed_in": "r²SCAN", "before_relaxation": {"source": "a calculated one from the Open Quantum Materials Database", "space_group": "P4/mmm", "cell": {"a": 3.976, "c": 3.942}, "sites": [["Pt", "2e", 0, 0.5, 0.5], ["Ni", "1a", 0, 0, 0], ["Sn", "1c", 0.5, 0.5, 0]]}}, "notes_on_the_results": {"notes": ["The relaxed crystal is itself among the listed phases, one built by analogy with a form of Pt₂NiGe.", "Only some starts reach its moments, and DFT often gives such a metal moments that the real one lacks, so this one's may not be real.", "It has no gap, as the valence and conduction bands overlap, by at least 0.58 eV.", "With spin–orbit coupling it has no gap, as the valence and conduction bands overlap by at least 0.50 eV. Without it there is none, as they overlap by at least 0.58 eV. The two overlaps come from different k-points, so a change in them needn't all be the coupling's."]}, "run_times": {"relaxation_and_ground_state": ["The learned potential PET-OMat, first guess at the structure, which DFT may not use (4 atoms): 11 s on 4 vCPUs (Intel Xeon).", "Our DFT code, r²SCAN single point, 14 runs: from 6 s (4 atoms, 128 k-points, spin-polarised) to 25 s (8 atoms, 250 k-points, spin-polarised, light settings) on 4 vCPUs (AMD EPYC), summing to 2.6 min.", "Our DFT code, r²SCAN single point (8 atoms, 12×12×12 k-mesh, spin-polarised): 18 s on 16 vCPUs (AMD EPYC).", "Our DFT code, r²SCAN relaxation, 4 runs (4 atoms, 588 k-points, spin-polarised): from 14 s (5 steps) to 20 s (4 steps) on 4 vCPUs (AMD EPYC), summing to 67 s.", "Our DFT code, r²SCAN relaxation, 3 runs (4 steps): from 10 s (4 atoms, 3,456 k-points) to 31 s (8 atoms, 12×12×12 k-mesh, spin-polarised) on 16 vCPUs (AMD EPYC), summing to 54 s.", "Our DFT code, r²SCAN single point with band energies, 4 runs (8 atoms, 12×12×12 k-mesh, spin-polarised): from 18 s (bands at 15 k-points) to 38 s (bands at 571 k-points) on 16 vCPUs (AMD EPYC), summing to 1.7 min.", "Our DFT code, r²SCAN single point with density of states (8 atoms, 6×6×6 k-mesh, 12×12×12 k-mesh for the density of states, spin-polarised): 10 s on 16 vCPUs (AMD EPYC).", "Our DFT code, r²SCAN+SOC single point with density of states (8 atoms, 6×6×6 k-mesh, 12×12×12 k-mesh for the density of states): 99 s on 16 vCPUs (AMD EPYC).", "Our DFT code, r²SCAN+SOC single point with band energies (8 atoms, 6×6×6 k-mesh, bands at 12 k-points): 46 s on 16 vCPUs (AMD EPYC).", "Together these used 1.7 vCPU-hours."]}}